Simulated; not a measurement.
{"material": "amorphous SiO₂/largely crystalline HfO₂ with an oxide layer of 75% Ge and 25% Ti", "family": "dipole layers between amorphous silica and largely crystalline hafnia", "design": {"dopant": "Ge", "codopant": "Ti", "share": 25}, "added_cations_1e14_per_cm2": {"Ge": 5.44, "Ti": 1.81}, "method": "Learned potentials made this structure. NEP89 quenched the two films, and PET-MAD relaxed them, and then, with every mass set to 25 u, melted the middle of the stack at 5000 K, held it at 3200 K for 4.5 ps, cooled it to 1400 K in 9 ps and then to 100 K, and relaxed it. r²SCAN at 500 eV (PAW, Γ point, dipole correction) then relaxed it for up to 12 steps, towards 0.12 eV/Å. Atoms tagged 0 stayed where the potentials put them, and those tagged 2 moved as one body. The undoped stacks' and crystalline oxides' values were calculated beforehand in the DFT code, with the same PAW files. A threshold shift is the vacuum step of a blank, which is the same stack with a layer of HfO₂, less this stack's.", "check_against_measurements": "This method missed its check: for six elements, differences between mean shifts were 0.32 V off, where 0.25 was allowed and predicting no change gives 0.44. That supports a large change's direction, and not its size. The other quantities are unchecked. No measured shift was compared for Ge. Measured with Ti alone, in other stacks: about +0.25 V for 1 nm of its oxide (Maeng et al., Applied Physics Letters 96, 082905, 2010).", "limits": "There is no silicon channel, gate metal or fixed charge, and the layer was put at the interface by hand. The potentials have no explicit long-range electrostatics. PET-MAD's energies favour large dipoles more than r²SCAN's do, so it probably exaggerates differences between layers. The slab's free faces can set its gap. The melt's height is fixed by an assumed volume for each oxide, which the added thickness mostly repeats.", "note": "This is one small glass. Its step scatters from glass to glass by 0.6 to 1.2 V, depending on the layer, so only the mean of many is a prediction. A state's shares are as the DFT code divides it among the atoms, and another division would give other shares.", "zero_of_the_shifts": "The blank only adds HfO₂ to HfO₂, which should shift nothing, yet its vacuum step lies 0.26 ± 0.05 V from that of the stack with no layer, for an unknown cause. So the zero of these shifts is unsure by about that much, and those from the blank were mostly more negative than the measured ones. This layer's mean shift is negative from the blank and positive from the stack with no layer, so the calculation doesn't show which way it moves a threshold.", "threshold_shift_of_all_cells_V": {"mean": -0.03, "standard_error": 0.064, "cells": 124, "mean_from_the_stack_with_no_layer": 0.237}, "r2SCAN": {"vacuum_step_hafnia_less_silica_eV": -0.991, "slab_gap_eV": 2.881, "highest_filled_state_shares": {"Si": 0.0, "O": 0.95, "Hf": 0.05, "Ge": 0.0, "Ti": 0.0}, "lowest_empty_state_shares": {"Si": 0.01, "O": 0.19, "Hf": 0.03, "Ge": 0.01, "Ti": 0.76}, "threshold_shift_V": -0.405, "largest_force_left_eV_per_angstrom": 0.534, "dopants": {"Ge": {"effective_coordination_number": 4.22, "oxygen_bond_angstrom": 1.777, "share_of_its_oxygens_on_Si": 0.21, "share_of_its_oxygens_on_Hf": 0.71}, "Ti": {"effective_coordination_number": 4.04, "oxygen_bond_angstrom": 1.847, "share_of_its_oxygens_on_Si": 0.33, "share_of_its_oxygens_on_Hf": 0.67}}, "Si_O_Si_bridges": 43, "oxygens_on_one_Si": 10, "O_O_bonds": 0}, "structure_from_the_learned_potentials": {"cell_angstrom": [10.5, 10.5, 29.0], "elements": "Si O O Si O O O O O O O O O O Si O O O O Si O Si O Si O O O Si O O Si O Si Si O O O O O Si O O Si Si Si Si Si O O O O O O Si Si O O O Si Si Si Si O O O O O O Si Si O O O O Hf O O Hf Hf O O Hf O O O O O Hf Hf O O Hf Hf O O Hf O O O O O Hf O O O Hf Hf Hf O O Hf O O O Hf O O O O O O O O Hf O Hf Hf Hf Hf O O O O O O O O Hf Hf Hf Hf O O O O O Ge O O O O O Ti O Ge Ge Ge O O O O Ge O O Ti O Ge O", "tags": "100111110011010010000000101011011001100100010100000110010011110011111001221221222221111112221121211121212221121212221122112211212111221212221111111111111111111111111111", "positions_angstrom": [[5.444, 4.932, 9.835], [6.033, 1.217, 6.315], [3.886, 8.082, 8.631], [0.727, 7.029, 13.328], [0.722, 1.531, 11.92], [0.094, 5.976, 12.263], [10.434, 0.756, 9.419], [6.721, 3.978, 10.159], [4.447, 2.524, 8.041], [1.002, 2.716, 5.278], [10.187, 2.497, 14.106], [7.935, 1.89, 11.222], [8.086, 0.843, 8.001], [1.828, 7.55, 9.854], [3.244, 1.565, 8.571], [6.092, 9.52, 7.847], [4.679, 2.568, 15.585], [9.304, 9.105, 8.05], [6.905, 5.936, 6.043], [1.547, 9.244, 5.882], [5.449, 5.414, 8.294], [9.769, 4.477, 8.51], [0.288, 3.91, 7.41], [2.596, 6.413, 6.005], [4.816, 4.75, 18.794], [10.462, 9.365, 5.602], [8.365, 10.039, 10.409], [6.982, 0.121, 7.017], [4.128, 4.214, 10.452], [1.754, 7.998, 12.505], [2.14, 1.703, 5.893], [8.708, 4.145, 11.999], [6.668, 6.686, 11.82], [4.805, 9.402, 8.818], [7.857, 9.764, 5.949], [9.104, 3.304, 9.4], [1.708, 9.948, 10.776], [8.753, 5.523, 7.82], [1.642, 5.239, 5.407], [1.084, 2.411, 13.242], [5.622, 3.816, 6.142], [9.032, 7.354, 5.986], [8.516, 5.862, 6.256], [7.994, 0.393, 11.748], [4.952, 2.414, 6.491], [1.158, 0.928, 10.486], [9.152, 8.893, 6.414], [4.192, 6.049, 5.985], [2.104, 0.169, 5.341], [2.278, 7.878, 5.3], [9.487, 4.816, 5.395], [2.461, 1.792, 9.983], [10.177, 8.087, 10.861], [5.515, 5.344, 6.658], [2.284, 7.912, 8.382], [5.142, 9.533, 10.391], [2.138, 6.531, 7.56], [2.01, 1.713, 7.529], [9.071, 10.444, 8.99], [1.242, 8.446, 11.037], [9.755, 6.493, 10.945], [8.108, 3.369, 10.688], [3.814, 0.082, 8.409], [1.738, 9.137, 7.485], [10.245, 5.527, 9.73], [4.186, 9.886, 12.975], [5.636, 6.304, 10.657], [1.832, 3.715, 12.711], [5.398, 9.482, 11.988], [0.465, 4.179, 5.82], [3.65, 2.209, 5.543], [6.059, 8.061, 12.389], [7.312, 10.114, 23.656], [2.064, 3.103, 23.673], [2.028, 8.401, 19.629], [2.064, 10.108, 23.661], [4.508, 6.6, 23.722], [4.572, 6.593, 17.879], [5.937, 3.103, 22.182], [9.752, 3.107, 23.719], [7.312, 3.11, 23.649], [0.692, 10.108, 22.189], [9.753, 6.61, 23.713], [3.623, 5.039, 16.622], [8.519, 6.117, 19.477], [0.569, 0.709, 17.843], [9.495, 7.922, 16.422], [4.077, 0.924, 14.259], [6.862, 4.865, 19.301], [2.064, 6.61, 23.672], [4.508, 3.098, 23.717], [0.694, 3.109, 22.198], [3.44, 6.003, 14.913], [0.781, 3.108, 19.992], [10.077, 4.858, 21.904], [10.217, 4.909, 19.594], [2.1, 8.356, 21.709], [5.276, 1.297, 17.962], [7.371, 9.325, 17.456], [3.078, 0.005, 15.953], [7.348, 8.357, 21.704], [1.674, 1.321, 19.468], [10.075, 8.359, 21.898], [2.59, 2.188, 17.702], [2.103, 4.86, 21.716], [8.606, 8.358, 23.286], [3.356, 1.35, 23.294], [9.276, 10.158, 17.46], [4.544, 7.4, 15.769], [7.35, 4.866, 21.7], [4.385, 3.22, 17.52], [4.507, 10.1, 23.72], [0.732, 6.661, 20.061], [9.753, 10.108, 23.712], [8.603, 1.358, 23.283], [7.347, 1.359, 21.698], [0.004, 5.544, 17.734], [1.322, 8.174, 17.771], [10.076, 1.361, 21.899], [4.82, 1.351, 21.898], [6.595, 6.704, 17.783], [6.09, 6.626, 20.134], [4.826, 4.854, 21.907], [3.356, 8.35, 23.295], [8.479, 0.821, 18.918], [7.351, 8.014, 19.28], [8.604, 4.858, 23.286], [6.652, 2.167, 15.9], [5.938, 10.104, 22.187], [3.513, 7.236, 19.344], [6.247, 2.916, 20.052], [4.874, 8.858, 17.757], [2.1, 1.363, 21.71], [4.824, 8.352, 21.904], [4.088, 5.122, 13.323], [7.314, 6.609, 23.666], [6.561, 3.52, 17.343], [0.694, 6.609, 22.195], [5.943, 6.604, 22.192], [3.359, 4.851, 23.3], [6.017, 8.905, 16.016], [5.8, 0.242, 15.23], [0.834, 10.125, 20.135], [9.358, 8.506, 18.818], [8.61, 3.527, 19.573], [9.971, 7.929, 13.824], [7.765, 1.992, 19.931], [8.156, 6.684, 11.173], [7.304, 8.01, 14.844], [8.38, 0.974, 15.928], [0.128, 0.03, 15.527], [7.368, 3.129, 14.354], [1.725, 0.99, 16.273], [2.051, 1.689, 14.4], [4.896, 10.299, 18.776], [8.827, 7.244, 14.939], [7.961, 4.552, 13.551], [8.872, 5.49, 14.743], [1.562, 6.408, 14.555], [6.128, 9.838, 19.97], [8.983, 0.177, 13.038], [10.344, 7.276, 17.842], [6.537, 0.079, 12.312], [4.28, 2.281, 12.789], [3.614, 3.808, 12.187], [6.684, 5.636, 13.064], [9.485, 0.92, 14.521], [3.237, 10.326, 19.4]]}, "structure_after_r2SCAN": {"cell_angstrom": [10.5, 10.5, 29.0], "elements": "Si O O Si O O O O O O O O O O Si O O O O Si O Si O Si O O O Si O O Si O Si Si O O O O O Si O O Si Si Si Si Si O O O O O O Si Si O O O Si Si Si Si O O O O O O Si Si O O O O Hf O O Hf Hf O O Hf O O O O O Hf Hf O O Hf Hf O O Hf O O O O O Hf O O O Hf Hf Hf O O Hf O O O Hf O O O O O O O O Hf O Hf Hf Hf Hf O O O O O O O O Hf Hf Hf Hf O O O O O Ge O O O O O Ti O Ge Ge Ge O O O O Ge O O Ti O Ge O", "tags": "100111110011010010000000101011011001100100010100000110010011110011111001221221222221111112221121211121212221121212221122112211212111221212221111111111111111111111111111", "positions_angstrom": [[5.388, 4.862, 9.798], [6.033, 1.217, 6.315], [3.886, 8.082, 8.631], [0.668, 6.933, 13.346], [0.645, 1.524, 11.854], [-0.046, 5.942, 12.28], [10.42, 0.727, 9.391], [6.64, 3.882, 10.131], [4.447, 2.524, 8.041], [1.002, 2.716, 5.278], [10.148, 2.455, 14.041], [7.884, 1.818, 11.131], [8.086, 0.843, 8.001], [1.812, 7.55, 9.85], [3.244, 1.565, 8.571], [6.092, 9.52, 7.847], [4.71, 2.519, 15.34], [9.304, 9.105, 8.05], [6.905, 5.936, 6.043], [1.547, 9.244, 5.882], [5.449, 5.414, 8.294], [9.769, 4.477, 8.51], [0.288, 3.91, 7.41], [2.596, 6.413, 6.005], [4.684, 4.802, 18.488], [10.462, 9.365, 5.602], [8.331, 9.975, 10.366], [6.982, 0.121, 7.017], [4.02, 4.135, 10.253], [1.687, 7.905, 12.504], [2.14, 1.703, 5.893], [8.669, 4.068, 11.932], [6.633, 6.599, 11.789], [4.805, 9.402, 8.818], [7.857, 9.764, 5.949], [9.055, 3.298, 9.347], [1.652, 9.914, 10.823], [8.753, 5.523, 7.82], [1.642, 5.239, 5.407], [1.017, 2.426, 13.148], [5.622, 3.816, 6.142], [9.032, 7.354, 5.986], [8.516, 5.862, 6.256], [7.962, 0.337, 11.696], [4.952, 2.414, 6.491], [1.132, 0.886, 10.463], [9.152, 8.893, 6.414], [4.192, 6.049, 5.985], [2.104, 0.169, 5.341], [2.278, 7.878, 5.3], [9.487, 4.816, 5.395], [2.445, 1.752, 9.983], [10.132, 8.038, 10.855], [5.515, 5.344, 6.658], [2.284, 7.912, 8.382], [5.156, 9.527, 10.372], [2.138, 6.531, 7.56], [2.01, 1.713, 7.529], [9.053, 10.429, 8.98], [1.194, 8.403, 11.047], [9.696, 6.451, 10.925], [8.054, 3.307, 10.629], [3.814, 0.082, 8.409], [1.738, 9.137, 7.485], [10.26, 5.494, 9.733], [4.154, 9.783, 12.924], [5.55, 6.188, 10.686], [1.74, 3.726, 12.581], [5.391, 9.423, 11.959], [0.465, 4.179, 5.82], [3.65, 2.209, 5.543], [6.029, 7.99, 12.328], [7.117, 10.214, 23.359], [1.869, 3.203, 23.376], [1.752, 8.529, 19.324], [1.869, 10.208, 23.364], [4.312, 6.7, 23.425], [4.413, 6.578, 17.521], [5.742, 3.203, 21.885], [9.556, 3.207, 23.422], [7.116, 3.21, 23.352], [0.496, 10.208, 21.892], [9.558, 6.71, 23.416], [3.674, 4.991, 16.213], [8.471, 6.178, 18.982], [0.446, 0.936, 17.563], [9.078, 7.688, 16.555], [4.054, 0.901, 14.121], [6.744, 4.97, 18.928], [1.869, 6.71, 23.375], [4.313, 3.198, 23.42], [0.498, 3.209, 21.901], [3.494, 5.988, 14.553], [0.662, 3.148, 19.73], [9.882, 4.958, 21.607], [10.132, 4.827, 19.307], [1.905, 8.456, 21.412], [5.226, 1.297, 17.653], [7.298, 9.438, 17.19], [3.066, -0.005, 15.837], [7.153, 8.457, 21.407], [1.573, 1.426, 19.181], [9.88, 8.459, 21.601], [2.586, 2.234, 17.52], [1.908, 4.96, 21.419], [8.411, 8.458, 22.989], [3.161, 1.45, 22.998], [9.338, 10.04, 17.459], [4.446, 7.442, 15.508], [7.155, 4.966, 21.403], [4.342, 3.247, 17.229], [4.312, 10.2, 23.423], [0.445, 6.812, 19.771], [9.558, 10.208, 23.415], [8.408, 1.458, 22.986], [7.152, 1.459, 21.401], [0.067, 5.577, 17.587], [0.527, 8.622, 17.727], [9.881, 1.461, 21.602], [4.625, 1.451, 21.601], [6.44, 6.691, 17.46], [5.885, 6.694, 19.815], [4.63, 4.954, 21.61], [3.161, 8.45, 22.998], [8.354, 0.901, 18.685], [6.943, 8.246, 18.976], [8.408, 4.958, 22.99], [6.664, 2.023, 15.815], [5.743, 10.204, 21.89], [3.042, 7.291, 18.671], [6.071, 3.011, 19.747], [4.985, 8.776, 17.668], [1.905, 1.463, 21.413], [4.629, 8.452, 21.607], [4.119, 5.008, 13.013], [7.118, 6.709, 23.369], [6.511, 3.515, 17.139], [0.499, 6.709, 21.898], [5.748, 6.704, 21.895], [3.164, 4.951, 23.003], [6.027, 8.844, 15.779], [5.79, 0.19, 15.046], [0.626, 10.279, 19.831], [8.913, 8.637, 18.929], [8.46, 3.596, 19.324], [10.005, 7.82, 14.015], [7.577, 2.062, 19.638], [8.087, 6.606, 11.065], [7.289, 7.912, 14.639], [8.426, 0.898, 15.81], [0.218, -0.08, 15.291], [7.345, 2.979, 14.235], [1.662, 0.969, 16.048], [2.046, 1.715, 14.26], [4.716, 10.352, 18.46], [8.754, 7.074, 14.975], [7.939, 4.432, 13.501], [8.832, 5.331, 14.725], [1.576, 6.196, 14.436], [5.912, 10.009, 19.725], [8.993, 0.104, 12.935], [9.859, 7.214, 18.08], [6.519, 0.026, 12.3], [4.176, 2.162, 12.559], [3.505, 3.693, 11.971], [6.695, 5.579, 13.05], [9.496, 0.838, 14.421], [3.056, 10.319, 19.048]]}, "run_times": ["melt and quench of 2 cells with the learned potential PET-MAD, 64 runs (168 atoms): 2,478 to 6,967 s each on 4 vCPUs (AMD EPYC, Intel Xeon).", "r²SCAN relaxation, 127 runs (168 atoms): 91 to 1,007 s each on 16 vCPUs (AMD EPYC, Intel Xeon).", "HSE06 single point, 4 runs (168 atoms): 656 to 1,028 s each on 16 vCPUs (AMD EPYC, Intel Xeon)."]}